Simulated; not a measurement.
{"material": "CoAl(110) on ZrO₂(001) (tetragonal zirconia structure)", "family": "metal films on oxides and halides", "design": {"metal": "CoAl(110)", "substrate": "t-ZrO2(001)"}, "interface": "CoAl(110) on ZrO₂(001) (tetragonal zirconia structure)", "metal_structure": "caesium chloride", "model": "A clean film on a clean face, at 0 K. It is strained to a common cell with at least six of its atoms to a layer, and never to a smaller one or a multiple of that, even where the two lattices match, so it usually meets the face at many different sites. The work of adhesion is the work to part them, or twice the metal's surface energy if that is less. The contact angle follows from it by the Young–Dupré equation.", "method": "r²SCAN+rVV10 with PAW at 450 eV, in the DFT code. The learned potential PET-MAD searched for the face's reconstruction and the film's placing, and DFT relaxed the lowest that it found, with the ceramic's lower half held and the film's outer layers rigid. There is no dipole correction. Each material's crystal and surface energy, and an insulator's band edges, were calculated once beforehand, and aren't among this design's timed runs.", "check_against_measurements": {"summary": "The work of adhesion was compared with published wetting, mostly read at second hand (Harding 1970, Ogino 1973, Li 1992, Gladkikh 2015, and others). Nearly all is of liquid drops, whose works were divided by 0.78, the median ratio of the liquids' measured tensions to the calculated surface energies. On 46 pairs, changes were 0.73 J/m² off, against 0.84 for predicting none, but changes of substrate alone were no better than predicting none, and Fe, Co and Ni on silica came out about 1 J/m² too low. So the least change is supported only for a change of metal. A single contact angle, fitted to all pairs, does better, at 0.60. Pairs that reacted in the laboratory were left out, though some are allowed here, such as Ti on MgO. The angle was not scored, and the height and the barrier are unchecked. Three pairs that were found later, on Y₂O₃ and BaTiO₃, were missed by 0.4 to 0.6 J/m², and leave those figures nearly as they are. Only 16 of the listed crystals were compared, so the rest are unchecked, as are films of Sb, Bi and compounds.", "properties": {"work of adhesion": {"bar": "missed, with an error in a change of 0.73 J/m² where at most 0.45 was allowed, and 73% of signs right where 80% were needed", "least_change_taken_as_resolved": "0.8 J/m²"}}, "failed": {"a work of adhesion's change between two substrates": "an error in a change of 0.68 J/m², against a bar of 0.45 and 0.60 for predicting no change"}}, "warnings": ["The film is perfectly ordered, and none of its elements is let gather at a face. Its contact angle is only formal."], "work_of_adhesion_J_per_m2": 1.24, "work_to_part_J_per_m2": 1.24, "work_to_part_before_sides_relax_J_per_m2": 1.92, "work_to_part_by_PET_MAD_J_per_m2": 0.93, "given_back_as_sides_relax_J_per_m2": {"film": 0.23, "ceramic": 0.45}, "contact_angle_degrees": 122, "metal_surface_energy_J_per_m2": 2.67, "ceramic_surface_energy_mean_of_both_faces_J_per_m2": 1.67, "first_layer_above_highest_ceramic_atom_angstrom": 1.62, "first_layer_to_nearest_ceramic_atom": {"Al–O": {"least_angstrom": 1.83, "mean_angstrom": 2.1, "film_atoms": 6, "film_atoms_near_the_least": 5, "near_means_within_angstrom": 0.35}, "Al–Zr": {"least_angstrom": 2.85, "mean_angstrom": 3.03, "film_atoms": 6, "film_atoms_near_the_least": 6, "near_means_within_angstrom": 0.35}, "Co–O": {"least_angstrom": 1.94, "mean_angstrom": 2.29, "film_atoms": 6, "film_atoms_near_the_least": 4, "near_means_within_angstrom": 0.35}, "Co–Zr": {"least_angstrom": 2.72, "mean_angstrom": 3.0, "film_atoms": 6, "film_atoms_near_the_least": 3, "near_means_within_angstrom": 0.35}}, "in_the_top_angstrom_of_a_cell_of_the_bare_face": "1 O and 1 Zr", "area_angstrom2": 64.6, "film_principal_strains": [0.0082, -0.0495], "angle_as_laid_between_film_shortest_in_plane_bond_and_face_shortest_repeat_degrees": 7.1, "k_mesh": [3, 3, 1], "electron_barrier_with_HSE06_edges_eV": 1.31, "ceramic_HSE06_gap_on_its_mesh_eV": 5.71, "barrier_range_over_the_middle_atoms_eV": 0.35, "barrier_definition": "The bulk's HSE06 conduction edge, lined up on the electrostatic potential at the slab's middle atoms, less the slab's r²SCAN+rVV10 Fermi level. The range is the span of those atoms' line-ups. That span is between single sites of a thin, relaxed slab, and isn't the mean's error. In 173 test designs the innermost atoms alone moved the mean by at most about 0.25 eV.", "bulk_HSE06_and_r2SCAN_edges_seconds_on_16_CPUs": 43, "crystals": ["CoAl is indexed in Pm-3m, with a = 2.818 Å, as DFT relaxed it. It started from the Materials Project's entry mp-284, which PET-MAD relaxed first."], "structure_relaxed_by_PET_MAD": {"cell_angstrom": [[3.593, 7.187, 0.0], [-7.187, 3.593, 0.0], [0.0, 0.0, 28.578]], "elements": ["O", "O", "O", "O", "O", "Zr", "Zr", "Zr", "Zr", "Zr", "O", "O", "O", "O", "O", "O", "O", "O", "O", "O", "Zr", "Zr", "Zr", "Zr", "Zr", "O", "O", "O", "O", "O", "O", "O", "O", "O", "O", "Zr", "Zr", "Zr", "Zr", "Zr", "O", "O", "O", "O", "O", "O", "O", "O", "O", "O", "Zr", "Zr", "Zr", "Zr", "Zr", "O", "O", "O", "O", "O", "Al", "Al", "Al", "Al", "Al", "Al", "Co", "Co", "Co", "Co", "Co", "Co", "Al", "Al", "Al", "Al", "Al", "Al", "Co", "Co", "Co", "Co", "Co", "Co", "Al", "Al", "Al", "Al", "Al", "Al", "Co", "Co", "Co", "Co", "Co", "Co", "Al", "Al", "Al", "Al", "Al", "Al", "Co", "Co", "Co", "Co", "Co", "Co"], "positions_angstrom": [[-1.832, 3.592, 5.5], [-1.832, 7.185, 5.5], [-5.426, 3.592, 5.5], [1.761, 3.592, 5.5], [1.761, 7.185, 5.5], [-3.631, 3.592, 6.444], [-3.631, 7.185, 6.444], [3.556, 7.185, 6.444], [-0.037, 3.592, 6.444], [-0.037, 7.185, 6.444], [-3.624, 5.389, 7.387], [-3.624, 8.982, 7.387], [-0.031, 1.795, 7.387], [-0.031, 5.389, 7.387], [-0.031, 8.982, 7.387], [-1.818, 3.592, 8.101], [-1.818, 7.186, 8.101], [-5.412, 3.592, 8.101], [1.775, 3.592, 8.101], [1.775, 7.186, 8.101], [-1.796, 5.389, 9.085], [-1.796, 8.983, 9.085], [-5.389, 5.389, 9.085], [1.798, 5.389, 9.085], [-1.796, 1.796, 9.085], [-3.594, 5.39, 10.118], [-3.594, 8.984, 10.118], [-0.0, 1.797, 10.118], [-0.0, 5.39, 10.118], [-3.594, 1.797, 10.118], [-1.783, 3.59, 10.726], [-1.803, 7.196, 10.744], [-5.396, 3.588, 10.754], [1.788, 3.6, 10.723], [1.793, 7.188, 10.796], [-3.563, 3.596, 11.69], [-3.61, 7.205, 11.7], [-3.579, 10.765, 11.722], [0.017, 3.605, 11.715], [-0.019, 7.227, 11.733], [-3.646, 5.397, 12.669], [-3.646, 8.982, 12.768], [-0.081, 1.782, 12.773], [-0.072, 5.412, 12.764], [-0.056, 9.009, 12.756], [-1.904, 3.629, 13.351], [-1.8, 7.237, 13.372], [-5.483, 3.589, 13.432], [1.685, 3.601, 13.358], [1.699, 7.195, 13.54], [-1.885, 5.433, 14.26], [-1.868, 8.992, 14.359], [-5.49, 5.383, 14.349], [1.641, 5.359, 14.382], [-1.779, 1.868, 14.359], [-3.672, 5.882, 15.057], [-3.72, 9.071, 15.369], [-0.041, 2.423, 15.324], [-0.157, 5.068, 15.393], [0.002, 9.094, 15.378], [0.525, 7.942, 16.923], [2.352, 11.551, 17.019], [-1.835, 9.145, 17.263], [-0.048, 12.727, 16.866], [-4.202, 10.323, 16.883], [-2.44, 13.904, 17.077], [0.322, 10.35, 17.005], [-1.569, 6.794, 17.203], [-2.098, 11.493, 17.144], [-4.001, 7.95, 17.068], [-4.477, 12.652, 17.004], [-6.386, 9.198, 17.036], [1.466, 9.726, 19.023], [-0.346, 6.14, 19.086], [-0.918, 10.932, 19.075], [-2.758, 7.348, 19.093], [-3.329, 12.132, 19.071], [-5.146, 8.551, 19.046], [-0.608, 8.53, 19.122], [1.137, 12.117, 19.057], [-3.062, 9.755, 19.124], [-1.215, 13.344, 19.068], [-5.428, 10.933, 19.037], [-3.642, 14.528, 19.067], [0.558, 7.94, 21.085], [2.355, 11.533, 21.085], [-1.837, 9.138, 21.085], [-0.041, 12.731, 21.085], [-4.233, 10.336, 21.085], [-2.436, 13.929, 21.085], [0.259, 10.336, 21.085], [-1.538, 6.742, 21.085], [-2.137, 11.533, 21.085], [-3.934, 7.94, 21.085], [-4.532, 12.731, 21.085], [-6.329, 9.138, 21.085], [1.457, 9.737, 23.078], [-0.34, 6.143, 23.078], [-0.939, 10.934, 23.078], [-2.736, 7.341, 23.078], [-3.335, 12.132, 23.078], [-5.131, 8.539, 23.078], [-0.64, 8.539, 23.078], [1.157, 12.132, 23.078], [-3.035, 9.737, 23.078], [-1.238, 13.33, 23.078], [-5.431, 10.934, 23.078], [-3.634, 14.528, 23.078]]}, "structure_relaxed_by_DFT": {"cell_angstrom": [[3.593, 7.187, 0.0], [-7.187, 3.593, 0.0], [0.0, 0.0, 28.578]], "elements": ["O", "O", "O", "O", "O", "Zr", "Zr", "Zr", "Zr", "Zr", "O", "O", "O", "O", "O", "O", "O", "O", "O", "O", "Zr", "Zr", "Zr", "Zr", "Zr", "O", "O", "O", "O", "O", "O", "O", "O", "O", "O", "Zr", "Zr", "Zr", "Zr", "Zr", "O", "O", "O", "O", "O", "O", "O", "O", "O", "O", "Zr", "Zr", "Zr", "Zr", "Zr", "O", "O", "O", "O", "O", "Al", "Al", "Al", "Al", "Al", "Al", "Co", "Co", "Co", "Co", "Co", "Co", "Al", "Al", "Al", "Al", "Al", "Al", "Co", "Co", "Co", "Co", "Co", "Co", "Al", "Al", "Al", "Al", "Al", "Al", "Co", "Co", "Co", "Co", "Co", "Co", "Al", "Al", "Al", "Al", "Al", "Al", "Co", "Co", "Co", "Co", "Co", "Co"], "positions_angstrom": [[-1.832, 3.592, 5.5], [-1.832, 7.185, 5.5], [-5.426, 3.592, 5.5], [1.761, 3.592, 5.5], [1.761, 7.185, 5.5], [-3.631, 3.592, 6.444], [-3.631, 7.185, 6.444], [3.556, 7.185, 6.444], [-0.037, 3.592, 6.444], [-0.037, 7.185, 6.444], [-3.624, 5.389, 7.387], [-3.624, 8.982, 7.387], [-0.031, 1.795, 7.387], [-0.031, 5.389, 7.387], [-0.031, 8.982, 7.387], [-1.818, 3.592, 8.101], [-1.818, 7.186, 8.101], [-5.412, 3.592, 8.101], [1.775, 3.592, 8.101], [1.775, 7.186, 8.101], [-1.796, 5.389, 9.085], [-1.796, 8.983, 9.085], [-5.389, 5.389, 9.085], [1.798, 5.389, 9.085], [-1.796, 1.796, 9.085], [-3.594, 5.39, 10.118], [-3.594, 8.984, 10.118], [0.0, 1.797, 10.118], [0.0, 5.39, 10.118], [-3.594, 1.797, 10.118], [-1.781, 3.586, 10.703], [-1.8, 7.2, 10.716], [-5.396, 3.588, 10.723], [1.79, 3.598, 10.692], [1.798, 7.188, 10.761], [-3.565, 3.597, 11.705], [-3.616, 7.205, 11.714], [-3.584, 10.764, 11.736], [0.018, 3.604, 11.734], [-0.016, 7.237, 11.743], [-3.589, 5.4, 12.648], [-3.616, 8.986, 12.747], [-0.05, 1.78, 12.764], [-0.031, 5.419, 12.732], [0.001, 9.015, 12.732], [-1.853, 3.638, 13.339], [-1.759, 7.253, 13.346], [-5.424, 3.59, 13.379], [1.725, 3.593, 13.311], [1.75, 7.203, 13.518], [-1.851, 5.458, 14.258], [-1.84, 9.007, 14.347], [-5.449, 5.358, 14.34], [1.658, 5.347, 14.349], [-1.718, 1.887, 14.358], [-3.649, 5.894, 15.033], [-3.72, 9.076, 15.335], [0.043, 2.483, 15.338], [-0.145, 5.076, 15.357], [0.05, 9.038, 15.327], [0.524, 7.941, 16.878], [2.342, 11.56, 16.984], [-1.843, 9.132, 17.194], [-0.049, 12.719, 16.829], [-4.203, 10.307, 16.85], [-2.457, 13.873, 16.988], [0.343, 10.344, 16.903], [-1.573, 6.799, 17.112], [-2.095, 11.46, 17.048], [-4.034, 7.923, 16.968], [-4.491, 12.637, 16.952], [-6.386, 9.2, 16.97], [1.46, 9.724, 18.956], [-0.352, 6.141, 19.015], [-0.918, 10.925, 18.996], [-2.764, 7.344, 19.012], [-3.322, 12.122, 18.998], [-5.142, 8.544, 18.973], [-0.613, 8.526, 19.049], [1.139, 12.115, 18.989], [-3.06, 9.75, 19.05], [-1.227, 13.336, 18.987], [-5.429, 10.931, 18.96], [-3.641, 14.52, 18.981], [0.556, 7.938, 21.02], [2.353, 11.531, 21.02], [-1.84, 9.135, 21.02], [-0.043, 12.729, 21.02], [-4.235, 10.333, 21.02], [-2.439, 13.927, 21.02], [0.256, 10.333, 21.02], [-1.54, 6.74, 21.02], [-2.139, 11.531, 21.02], [-3.936, 7.938, 21.02], [-4.535, 12.729, 21.02], [-6.332, 9.135, 21.02], [1.454, 9.734, 23.012], [-0.342, 6.141, 23.012], [-0.941, 10.932, 23.012], [-2.738, 7.339, 23.012], [-3.337, 12.13, 23.012], [-5.134, 8.536, 23.012], [-0.642, 8.536, 23.012], [1.155, 12.13, 23.012], [-3.038, 9.734, 23.012], [-1.241, 13.328, 23.012], [-5.433, 10.932, 23.012], [-3.636, 14.526, 23.012]]}, "run_times": ["search of a film's placings with PET-MAD (108 atoms): 97 s on 16 vCPUs (AMD EPYC).", "r²SCAN+rVV10 relaxation of a slab, 5 runs (48 to 108 atoms): 34 to 263 s each on 16 vCPUs (AMD EPYC).", "r²SCAN+rVV10 levels of a slab (108 atoms): 44 s on 16 vCPUs (AMD EPYC)."]}